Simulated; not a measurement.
{"formula": "HgZnTe2", "space_group": "P-4m2", "property": "point defect", "of": {"defect": "Li on Zn's site"}, "method": {"name": "DD-RSH-CAM supercell at one k-point, with the atoms held where r²SCAN+rVV10 left them after a search in PBEsol, and corrected for its size", "program": "VASP 6.6.1, with our DFT code for the band gap and the permittivities, and pydefect 0.10.1 for the correction", "known_error": "Four deep acceptors' levels were 0.4 to 1.2 eV deeper than measured."}, "notes": ["Only the nearest neighbours are listed, so longer bonds may be left out.", "A shallow level's depth isn't the hybrid's own, since the model takes its mass and permittivity from the study in r²SCAN.", "The remaining notes are on the crystal's structure and ground state.", "The ground state's two gaps alone don't show whether spin–orbit coupling has inverted the bands.", "Without spin–orbit coupling, a narrow gap in r²SCAN+rVV10 of a compound of Sb, Te, Hg or Tl can be too wide as well as too narrow.", "With spin–orbit coupling a gap in r²SCAN+rVV10 is usually too narrow, unless the bands are inverted, so it needn't be nearer the real one than the gap without."], "caution": "Some of these results are doubtful; see the notes after them.", "structure": {"cell": {"a": 4.439, "c": 6.341}, "sites": [["Hg", "1a", 0, 0, 0], ["Zn", "1c", 0.5, 0.5, 0.5], ["Te", "2g", 0, 0.5, 0.2717]], "relaxed_in": "r²SCAN+rVV10", "starting_structure": "a calculated one from the Materials Project"}, "values": {"host_band_gap_eV": 1.26, "stable_charges": [0, -1], "transition_levels": [{"charges": "0/-1", "above_valence_band_eV": 0.02, "below_conduction_band_eV": 1.24, "kind": "shallow acceptor"}]}, "ground_state": {"method": "r²SCAN+rVV10", "program": "our DFT code", "energy_above_hull_meV_per_atom": 11, "magnetic_order": "none"}, "notes_on_the_results": {"notes": ["Charges from +1 to −1 were calculated, in a supercell of 48 atoms whose images lie 11.8 Å apart. There, at one mean-value k-point, away from Γ, VASP relaxed eight defect structures with PBEsol, and then, with r²SCAN+rVV10, the best at each charge that the defect held. A relaxation stops, often at its first step in the second functional, once it is predicted to gain under 4 meV more in the first or 8 meV in the second, and that gain is counted. One that runs out of steps may have up to 50 meV left. The size correction (after Kumagai and Oba) uses a static permittivity of 14.2 to 17.1 by axis. Across a direct gap of only 0.54 eV that permittivity may be too large, and so the correction too small.", "VASP then ran DD-RSH-CAM on three of the defect's structures and on the perfect cell, with the atoms held. Those are the states that were stable in r²SCAN or might become so, and the hybrid hasn't tested any other charge. The valence-band top is the perfect cell's highest level, moved by r²SCAN's step from its k-point to the true top, and the gap of 1.3 eV is DD-RSH-CAM's by our DFT code. These values leave out spin–orbit coupling, which narrows the ground state's gap by 0.25 eV. DD-RSH-CAM's share of exact exchange falls from 100% at short range to 10% at long range, which is the inverse of the crystal's electronic permittivity, and is half way between at 0.4 Å.", "As the Fermi level rises through the gap, the defect's charge goes from 0 to −1. (0/−1) is shallow: no deeper state of its hole was found, and a hydrogen-like model with a calculated band mass of 0.4 free-electron masses binds it by roughly 0.021 eV. No positive state was found to be stable in the gap (though the crossing (+1/−1) lies only 0.19 eV inside the valence band).", "Counting from the valence-band top, the study from r²SCAN+rVV10's energies, in HSE06's gap of 1.0 eV, has (0/−1) shallow, about 0.021 eV from the valence-band top by a hydrogen-like model.", "At a charge of −1, it has 4 Te at 2.69 Å, where Zn had 4 Te at 2.65 Å.", "The remaining notes are on the crystal's structure and ground state.", "Another structure of this formula, one built by analogy in space group I-42d, lies 8 meV per atom below the crystal."]}, "run_times": {"this_property": ["Our DFT code, r²SCAN DFPT permittivity and Born charges with their ground state (4 atoms, 294 k-points, further k-points of its own for the field's response): 58 s on 4 vCPUs (AMD EPYC).", "Our DFT code, RPA@r²SCAN dielectric matrix at one q-point with its ground state (4 atoms, 4 k-points, 1,122 empty bands, 150 eV screening cutoff): 12 s on 16 vCPUs (Intel Xeon).", "Our DFT code, DD-RSH-CAM single point (4 atoms, 108 k-points): 34 s on 16 vCPUs (Intel Xeon).", "Our DFT code, r²SCAN single point, 2 runs (4 atoms): 7 s (72 k-points) and 8 s (294 k-points) on 4 vCPUs (AMD EPYC).", "Our DFT code, r²SCAN single point with band energies, 2 runs (4 atoms, 245 k-points): 7 s (bands at 3 k-points) and 15 s (bands at 100 k-points) on 4 vCPUs (AMD EPYC).", "Our DFT code, HSE06 single point (4 atoms, 108 k-points): 26 s on 16 vCPUs (Intel Xeon).", "Our DFT code, r²SCAN single point with band energies (4 atoms, 245 k-points, bands at 4 k-points): 8 s on 4 vCPUs (Intel Xeon).", "Our DFT code, r²SCAN DFPT Γ-point phonons, permittivity and Born charges with their ground state (4 atoms, 294 k-points, further k-points of its own for the field's response): 88 s on 16 vCPUs (Intel Xeon).", "pydefect, finite-size charge corrections, 10 runs: 2 to 4 s each on 4 vCPUs, summing to 27 s.", "Its runs, timed or not, include those on the perfect crystal, and the semilocal search for the defect's structures."]}}